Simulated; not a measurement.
{"formula": "ZnTiO3", "space_group": "R-3", "property": "point defect", "of": {"defect": "Li on Zn's site"}, "method": {"name": "r²SCAN supercell at one k-point, searched from several starting structures in PBEsol, corrected for its size, and set against HSE06's band edges, with the energies of the states that are stable or nearly so from a larger supercell of 190 atoms", "program": "VASP 6.6.1, with our DFT code for the band edges and the permittivity, and pydefect 0.10.1 for the correction", "known_error": "Twenty-four acceptors' levels were 0.26 eV from measured ones on average, and mostly too deep; formation energies were 0.5 eV off for Schottky and Frenkel pairs, nearly all in halides, and a like calculation of neutral oxygen vacancies was 0.8 eV off; those tests had no larger supercell, with which 21 acceptors' error fell from 0.22 to 0.16 eV."}, "notes": ["Charges from +1 to −1 were calculated, in a supercell of 80 atoms whose images lie 10.1 Å apart. There, at one mean-value k-point, away from Γ, VASP relaxed 18 defect structures with PBEsol, and then, with r²SCAN, the best at each charge that the defect held. A relaxation stops, often at its first step in the second functional, once it is predicted to gain under 4 meV more in the first or 8 meV in the second, and that gain is counted. One that runs out of steps may have up to 50 meV left. The size correction (after Kumagai and Oba) uses a static permittivity of 20 to 26 by axis.", "This Li has no valence electron left to give once the defect's charge is −1, so at +1 the further holes are on the host's atoms. Only the nearest neighbours are listed, so longer bonds may be left out. In such a compound of Ti, HSE06's gap may be too wide as well as too narrow, and the levels' depths err with it. The edges' error also passes into the formation energies of charged states, and of those with a shallow or localised carrier.", "The remaining notes are on the crystal's structure and ground state.", "In a wide-gap oxide of Ti, V, Nb, Ta, Mo or W, the gap in r²SCAN is typically 0 to 15% below the measured edge of absorption, by our tests."], "caution": "The crystal's structure or ground state is in some doubt; see the notes after the results.", "structure": {"cell": {"a": 5.071, "c": 13.874}, "sites": [["Zn", "6c", 0, 0, 0.1395], ["Ti", "6c", 0, 0, 0.3542], ["O", "18f", 0.0163, 0.3702, 0.9209]], "relaxed_in": "r²SCAN", "starting_structure": "a calculated one from the Materials Project"}, "values": {"host_band_gap_eV": 4.77, "stable_charges": [1, -1], "transition_levels": [{"charges": "+1/-1", "above_valence_band_eV": 0.67, "below_conduction_band_eV": 4.1}], "formation_energy_with_fermi_level_at_valence_band_top_eV": {"+1": 1.3, "-1": 2.63}, "formation_energy_with_fermi_level_in_mid_gap_eV": 0.25, "growth_for_these_energies": {"favours_the_defect": "most", "chemical_potentials_from_elements_at_0_K_eV": {"Li": -3.16, "Zn": -2.17}, "in_equilibrium_with": ["the phases into which the crystal would decompose, in its place", "O₂ gas at 1000 K and 1 bar", "solid ZnO from the Materials Project", "solid Zn₂Ti₃O₈ from the Materials Project", "solid Li₂Zn₃Ti₆O₁₆ from the Materials Project"]}}, "ground_state": {"method": "r²SCAN", "program": "our DFT code", "energy_above_hull_meV_per_atom": 9, "magnetic_order": "none"}, "notes_on_the_results": {"notes": ["Aligned by the mean electrostatic potential, HSE06's valence-band top lies 0.78 eV below r²SCAN's, and its conduction-band bottom 0.54 eV above r²SCAN's, whose gap is 3.45 eV with the supercell's settings. Unless it is said below, a deep level stays put while those edges move, so its depth changes by that edge's shift.", "With r²SCAN, VASP also relaxed the states that are stable or nearly so in a larger supercell, of 190 atoms whose images lie 13.6 Å apart, and corrected them likewise. That changed their energies by +0.14 eV at +1, 0.00 eV at 0 with the hole trapped and 0.00 eV at −1. The results include those changes, while the structures, the relaxation that follows a capture and any other state's energy are the first cell's. Counting from the valence-band top, the first cell alone gave (+1/−1) at 0.73 eV.", "The level (+1/−1) takes more than one electron at once (negative U), and there the charge 0 lies 0.24 eV higher with its hole self-trapped (and its self-interaction taken out).", "At a charge of −1, it has 6 O at 2.05 to 2.26 Å, where Zn had 6 O at 2.02 to 2.23 Å. At a charge of +1, it has 5 O at 1.95 to 2.14 Å, where Zn had 6 O at 2.02 to 2.23 Å (of which 1 O is now 2.46 Å away), and lies 0.3 Å off the site, and one O atom has moved 0.9 Å off its site, and two O have formed a bond of 1.50 Å.", "These energies put the crystal 9 meV per atom above its competing phases of other formulas, which is within the functional's error, so it is taken as level with them, which narrows the chemical potentials' range or fixes them.", "The following capture's numbers are only for information, and aren't settled, since one of its two states is never stable. At a charge of 0 the defect can capture an electron from the conduction-band bottom, which frees 4.34 eV. The atoms then move, by 1.9 amu^½ Å in mass-weighted distance, and give 0.94 eV to phonons, so the emission peaks at 3.40 eV. Of that relaxation, 0.29 eV is the correction for the cell's size, mostly for the ions' polarisation beyond it. The motion and its forces are only those within the cell. By the forces that set off that motion, the phonons' mean energy is 61 meV, and so the Huang–Rhys factor is 15. That makes the band 0.56 eV wide at half its height in the cold, and 0.62 eV at 300 K. The two states' parabolas cross 3.1 eV up, which is the classical barrier to capture without light. Any error in HSE06's gap passes into these energies. This capture is at the level (0/−1), 0.43 eV above the valence-band top and 4.34 eV below the conduction-band bottom. That isn't among the levels above, since the state at a charge of 0 misses being stable by 0.24 eV where it comes nearest. In that state the hole traps itself. 58% of its orbital is on one O. The O's 2 bonds to Ti, of 1.84 to 2.04 Å, lengthen by between 0.07 and 0.17 Å, its bond to Li, of 2.05 Å, lengthens by 0.08 Å, and its bond to Zn, of 2.17 Å, lengthens by 0.06 Å.", "With the Fermi level at the valence-band top, the formation energy is 2.20 eV at a charge of 0. By these runs that charge is never stable.", "O₂ is taken as no richer than at 1000 K and 1 bar, and all else is at 0 K. With the Fermi level less than 2.14 eV below the conduction-band bottom its energy is below zero, so it would form until it had pushed the Fermi level back.", "The remaining notes are on the crystal's structure and ground state.", "Only estimates put some other structures of this formula higher, so one may still be lower. They rest partly on a stored DFT result in our DFT code's r²SCAN, and partly on structures that a learned potential relaxed, and DFT didn't."]}, "run_times": {"this_property": ["Our DFT code, r²SCAN single point (10 atoms, 98 k-points): 4 s on 4 vCPUs (AMD EPYC 9R14).", "Our DFT code, HSE06 single point with band energies (10 atoms, 4×4×4 k-mesh, bands at 4 k-points): 33 s on 16 vCPUs (AMD EPYC).", "Our DFT code, r²SCAN single point with band energies (10 atoms, 6×6×6 k-mesh, bands at 4 k-points): 7 s on 4 vCPUs (AMD EPYC).", "Our DFT code, r²SCAN DFPT Γ-point phonons, permittivity and Born charges with their ground state (10 atoms, 98 k-points, further k-points of its own for the field's response): 13 s on 16 vCPUs (AMD EPYC).", "pydefect, finite-size charge corrections, 24 runs: 2 to 5 s each on 4 vCPUs, summing to 62 s.", "Its runs, timed or not, include those on the perfect crystal, and any on an element, but not those behind its hull of competing phases."]}}